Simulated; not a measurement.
{"formula": "Na2SrMnBr6", "space_group": "R3", "property": "relaxed structure and formation energy", "method": {"name": "r²SCAN+U+rVV10 (U = 1.7 eV on Mn)", "program": "dft", "known_error": "On oxides and halides with a U in our tests, it missed measured formation enthalpies by 0.03 eV per atom and volumes by 2% on average. Its competing phases and elements may have used any of our builds. Put on one zero, their energies agreed within 0.13 meV per atom in nine of ten, but about one magnetic run in fifty ended in another state."}, "notes": ["A learned potential took the relaxation's first steps, and DFT finished it. No distortion of lower symmetry was looked for, except any that an order of spins or orbitals brings, so the crystal may be unstable against one.", "The hull is built from a list of measured and predicted phases of these elements, in the same method. Most of those were relaxed by a learned potential and then loosely by DFT, which in a few left the potential's cell as it was.", "The energies of the metals with a U, and of O₂, F₂ and Cl₂, each have a shift that is fitted to measured formation enthalpies.", "A label such as Na1 counts that element's sites, in the structure's order.", "The formation energy is relative to bcc Na, fcc Sr (ferromagnetic in r²SCAN+rVV10, unlike the real metal; the moments lower that metal by about 8 meV per Sr atom), Mn's fitted energy and solid Br₂.", "Our list of phases has no other structure of this formula, so none was compared.", "In our tests on five chlorides and bromides, the gap in r²SCAN with a U was up to 1.5 eV too narrow.", "r²SCAN+U+rVV10 can choose the wrong magnetic order, or give one to a crystal that really has none."], "caution": "Some of these results are doubtful; see the notes after them.", "values": {"formation_energy_eV_per_atom": -1.777, "energy_above_hull_meV_per_atom": 48, "band_gap_eV": 4.33, "gap_is_direct": false, "least_direct_gap_eV": 4.44, "density_g_per_cm3": 3.71, "volume_Å3_per_atom": 29.86, "magnetic_order": "ferromagnetic", "kind_of_order_is_decided_in_this_method": false, "net_moment_μB_per_formula_unit": 5.0, "dimensions_of_bonding": 3, "is_polar": true, "nearest_neighbours_Å": {"Mn–Br": 2.69, "Na–Br": 2.85, "Sr–Br": 2.99}, "neighbours": {"Na1": "6 Br (3 at 2.85 and 3 at 3.01 Å) [NaBr₆ octahedron, angles 80 to 102°]", "Na2": "6 Br (3 at 2.91 and 3 at 3.01 Å) [NaBr₆ octahedron, angles 76 to 102°]", "Sr": "6 Br (3 at 2.99 and 3 at 3.08 Å) [SrBr₆ octahedron, angles 84 to 98°]", "Mn": "6 Br (3 at 2.69 and 3 at 2.74 Å) [MnBr₆ octahedron, angles 85 to 95°]", "Br1": "1 Mn at 2.69 Å, 2 Na at 2.91 and 3.01 Å and 1 Sr at 3.08 Å", "Br2": "1 Mn at 2.74 Å, 2 Na at 2.85 and 3.01 Å and 1 Sr at 2.99 Å"}, "shortest_distances_of_other_pairs_Å": {"Na–Sr": 3.82, "Na–Mn": 3.84}, "lowest_mixture_of_other_formulas": [{"formula": "Sr2MnBr6", "space_group": "P2_1/c", "share_of_atoms": 0.45, "formation_energy_eV_per_atom": -2.037, "structure_is_from": "Alexandria"}, {"formula": "NaBr", "space_group": "Fm-3m", "share_of_atoms": 0.4, "formation_energy_eV_per_atom": -1.8, "structure_is_from": "the Materials Project"}, {"formula": "MnBr2", "space_group": "P-3m1", "share_of_atoms": 0.15, "formation_energy_eV_per_atom": -1.259, "structure_is_from": "the Materials Project"}], "energy_above_that_mixture_meV_per_atom": 48}, "structure": {"cell": {"a": 7.258, "c": 19.637}, "sites": [["Na", "3a", 0, 0, 0], ["Na", "3a", 0, 0, 0.4936], ["Sr", "3a", 0, 0, 0.1943], ["Mn", "3a", 0, 0, 0.6892], ["Br", "9b", 0.0069, 0.3623, 0.4277], ["Br", "9b", 0.0369, 0.6608, 0.2684]], "relaxed_in": "r²SCAN+U+rVV10 (U = 1.7 eV on Mn)", "before_relaxation": {"source": "a calculated one from the Alexandria database", "space_group": "R3", "cell": {"a": 7.401, "c": 19.871}, "sites": [["Na", "3a", 0, 0, 0], ["Na", "3a", 0, 0, 0.4951], ["Sr", "3a", 0, 0, 0.1977], ["Mn", "3a", 0, 0, 0.6933], ["Br", "9b", 0.0091, 0.3715, 0.4315], ["Br", "9b", 0.046, 0.6708, 0.2734]]}}, "notes_on_the_results": {"notes": ["Another state ties with parallel spins, which are shown by convention.", "Through its 6 Br, Na1 shares a face with 1 Sr, edges with 3 Mn, and corners with 6 Na (Na–Br–Na 125 to 134°) and 3 Sr. Through its 6 Br, Na2 shares a face with 1 Mn, edges with 3 Sr, and corners with 6 Na (Na–Br–Na 125 to 134°) and 3 Mn. Through its 6 Br, Sr shares a face with 1 Na, edges with 3 Na, and corners with 3 Na and 6 Mn. Through its 6 Br, Mn shares a face with 1 Na, edges with 3 Na, and corners with 3 Na and 6 Sr.", "The magnetic order is undecided, since the lowest states are too close to rank with confidence. The spins lie 7.3 Å or more apart and hardly couple, so they would be paramagnetic at all but the lowest temperatures.", "The gap depends on the order: in r²SCAN+U+rVV10 and on the same k-points, another state, with opposed spins and no net moment, has a gap that is 0.21 eV wider.", "Occupations of the d shells' natural orbitals, out of 1 for each spin, with U = 1.7 eV on Mn: Mn, majority 1.00 × 5 and minority 0.09 × 2, 0.02 × 3.", "The band gap is indirect, from the zone-boundary point k = (0.5, 0, 0.5) to Γ. Both edges of the gap belong to the majority spin. The least direct gap within one spin lies at Γ. Here k is in the reciprocal axes of the conventional cell."]}, "run_times": {"relaxation_and_ground_state": ["The learned potential PET-OMat, first guess at the structure, which DFT may not use (10 atoms): 7 s on 4 vCPUs (Intel Xeon).", "r²SCAN+U+rVV10 single point, 3 runs (10 atoms, spin-polarised): from 12 s (50 k-points) to 15 s (50 k-points, light settings) on 4 vCPUs, summing to 39 s.", "r²SCAN+U+rVV10 single point, 6 runs (spin-polarised): from 7 s (20 atoms, 25 k-points, light settings) to 18 s (10 atoms, 5×5×5 k-mesh) on 16 vCPUs (Intel Xeon), summing to 81 s.", "r²SCAN+U+rVV10 relaxation (10 atoms, 50 k-points, spin-polarised, 5 steps): 19 s on 16 vCPUs (Intel Xeon).", "r²SCAN+U+rVV10 single point with band energies, 2 runs (10 atoms, 150 k-points, spin-polarised): 20 s (bands at 17 k-points) and 25 s (bands at 42 k-points) on 16 vCPUs (Intel Xeon).", "Together these used 42 vCPU-minutes."]}}